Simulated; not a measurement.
{"formula": "YAgZn2", "space_group": "Cmcm", "property": "electric field gradients and quadrupole couplings", "method": {"name": "r²SCAN", "program": "dft", "known_error": "In our tests on 74 crystals, 83 quadrupole couplings of various elements lay typically 10% from the measured ones, and within 25% four times in five, though small ones can be far off."}, "notes": ["The gradients are for atoms at rest. Vzz is the tensor's principal value of largest size. A coupling is the size of eQVzz/h, for the isotope's tabulated quadrupole moment Q (Stone, IAEA, INDC(NDS)-0833, 2021)."], "caution": "Some of these results are doubtful; see the notes after them.", "structure": {"cell": {"a": 4.551, "b": 10.073, "c": 6.619}, "sites": [["Y", "4c", 0, 0.0952, 0.25], ["Ag", "4c", 0, 0.7979, 0.25], ["Zn", "8f", 0, 0.3813, 0.0606]], "relaxed_in": "r²SCAN", "starting_structure": "a calculated one from the Alexandria database"}, "values": {"sites": {"Y": {"Vzz_1e21_V_per_m2": 2.37, "asymmetry": 0.32}, "Ag": {"Vzz_1e21_V_per_m2": 6.12, "asymmetry": 0.85}, "Zn": {"Vzz_1e21_V_per_m2": -2.39, "asymmetry": 0.83, "Vzz_axis": "at 34° to its shortest bond (to Zn)", "isotope": "67Zn", "quadrupole_coupling_size_MHz": 7.05, "highest_NQR_line_MHz": 1.92}}}, "ground_state": {"method": "r²SCAN", "program": "dft", "energy_above_hull_meV_per_atom": 47, "magnetic_order": "none"}, "notes_on_the_results": {"notes": ["At Y and Ag, a coarser mesh of k-points may change the gradient by up to a quarter, or by 0.04 × 10²¹ V/m² where it is small.", "Where the asymmetry is near 1, Vzz's sign and axis say little."]}, "run_times": {"this_property": ["r²SCAN single point with electric field gradients, 2 runs (8 atoms): 13 s (1,350 k-points) and 24 s (2,560 k-points) on 16 vCPUs (AMD EPYC)."]}}